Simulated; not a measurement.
{"formula": "MoSeS", "space_group": "P6_3mc", "property": "point defect", "of": {"defect": "interstitial Se"}, "method": {"name": "r²SCAN+rVV10 supercell at one k-point, searched from several starting structures in PBEsol, corrected for its size, and set against HSE06's band edges", "program": "VASP 6.6.1, with our DFT code for the band edges and the permittivity, and pydefect 0.10.1 for the correction", "known_error": "This sort of defect wasn't checked systematically, but donors' levels deeper than 0.1 eV were 0.4 eV from measured ones on average, and anion vacancies' 0.6 eV; formation energies were 0.5 eV off for Schottky and Frenkel pairs, nearly all in halides, and a like calculation of neutral oxygen vacancies was 0.8 eV off."}, "notes": ["Charges from +2 to −2 were calculated, in a supercell of 54 atoms whose images lie 9.7 Å apart. There, at one mean-value k-point, away from Γ, VASP relaxed 22 defect structures with PBEsol, and then, with r²SCAN+rVV10, the best at each charge that the defect held. A relaxation stops, often at its first step in the second functional, once it is predicted to gain under 4 meV more in the first or 8 meV in the second, and that gain is counted. One that runs out of steps may have up to 50 meV left. The size correction (after Kumagai and Oba) uses a static permittivity of 6.4 to 15.8 by axis."], "caution": "Some of these results are doubtful; see the notes after them.", "structure": {"cell": {"a": 3.238, "c": 12.733}, "sites": [["Mo", "2b", "1/3", "2/3", 0], ["Se", "2b", "1/3", "2/3", 0.367], ["S", "2b", "1/3", "2/3", 0.6195]], "relaxed_in": "r²SCAN+rVV10", "starting_structure": "a calculated one from the Open Quantum Materials Database"}, "values": {"host_band_gap_eV": 1.36, "stable_charges": [0, -2], "transition_levels": [{"charges": "0/-2", "above_valence_band_eV": 1.18, "below_conduction_band_eV": 0.18}], "formation_energy_with_fermi_level_at_valence_band_top_eV": {"+2": 3.91, "+1": 4.24, "0": 3.81, "-1": 5.16, "-2": 6.17}, "formation_energy_with_fermi_level_in_mid_gap_eV": 3.81, "growth_for_these_energies": {"favours_the_defect": "most", "chemical_potentials_from_elements_at_0_K_eV": {"Se": 0.0}, "in_equilibrium_with": ["the phases into which the crystal would decompose, in its place", "elemental Se"]}, "opposite_growth": {"chemical_potentials_from_elements_at_0_K_eV": {"Se": -1.13}, "in_equilibrium_with": ["the phases into which the crystal would decompose, in its place", "elemental Mo", "solid MoS₂ from the Materials Project"], "adds_to_formation_energy_eV": 1.13}, "capture_of_a_carrier": {"charge_before": -2, "captures": "hole", "zero_phonon_line_eV": 1.0, "relaxation_energy_eV": 0.11, "mean_phonon_energy_meV": 17, "huang_rhys_factor": null, "classical_barrier_to_nonradiative_capture_eV": 1.72, "emission_peak_if_radiative_eV": 0.89, "emission_width_at_300_K_eV": 0.18}}, "ground_state": {"method": "r²SCAN+rVV10", "program": "our DFT code", "energy_above_hull_meV_per_atom": 6, "magnetic_order": "none"}, "notes_on_the_results": {"notes": ["Aligned by the mean electrostatic potential, HSE06's valence-band top lies 0.24 eV below r²SCAN+rVV10's, and its conduction-band bottom 0.19 eV above r²SCAN+rVV10's, whose gap is 0.93 eV with the supercell's settings. Unless it is said below, a deep level stays put while those edges move, so its depth changes by that edge's shift.", "The level (0/−2) takes more than one electron at once (negative U), and there the charge −1 lies 0.18 eV higher. No positive state was found to be stable in the gap (though the crossing (+2/0) lies only 0.05 eV inside the valence band).", "At a charge of −2, it has 3 Se at 2.62 Å and 3 S at 2.63 Å. At a charge of 0, it has 1 S at 2.16 Å and 1 Se at 2.36 Å.", "These energies put the crystal 6 meV per atom above its competing phases of other formulas, which is within the functional's error, so it is taken as level with them, which narrows the chemical potentials' range or fixes them.", "At a charge of −2 the defect can capture a hole from the valence-band top, which frees 1.00 eV. The atoms then move, by 7.1 amu^½ Å in mass-weighted distance, and give 0.11 eV to phonons, so the emission peaks at 0.89 eV. By the forces that set off that motion, the phonons' mean energy is 17 meV, and so the Huang–Rhys factor is 6.9. That makes the band 0.10 eV wide at half its height in the cold, and 0.18 eV at 300 K. The two states' parabolas cross 1.7 eV up, which is the classical barrier to capture without light. Any error in HSE06's gap passes into these energies. This capture is at the level (−1/−2), 1.00 eV above the valence-band top and 0.36 eV below the conduction-band bottom. That isn't among the levels above, since the state at a charge of −1 misses being stable by 0.18 eV where it comes nearest. In that state, with one unpaired electron and 70% of the atoms' spin on two Mo and one Se, it has 3 S at 2.45 to 2.71 Å and 3 Se at 2.52 to 2.71 Å. Stiff modes rule the phonons' mean energy, and far softer ones the atoms' motion, so that Huang–Rhys factor can't be trusted. In our tests in GaN, this method's emission peaks were 0.15 to 0.9 eV too low.", "At a charge of 0 at least one starting structure didn't settle, or rearranged the whole cell, and is left out. That near the conduction-band bottom, and at so high a charge, (0/−2) may not lie in the gap at all, given the error of the correction for the cell's size.", "At a charge of +1, where it isn't stable, the last carriers may be the band's own, which only so small a cell holds near the defect. The level (0/−2) lies inside r²SCAN's own conduction band, and would leave the gap if it moved with that edge to HSE06's. Each charge's spin was chosen in PBEsol, at a k-point that splits degenerate levels, so a higher one may be the true one. Only its likeliest places were calculated, so a lower one may have been missed. Only the nearest neighbours are listed, so longer bonds may be left out.", "The remaining notes are on the crystal's structure and ground state.", "At its size, the gap in r²SCAN+rVV10 is typically 20 to 40% too narrow, by our tests, and can be under half the real one."]}, "run_times": {"this_property": ["Our DFT code, r²SCAN single point, 2 runs (6 atoms): 5 s (98 k-points) and 7 s (432 k-points) on 4 vCPUs (AMD EPYC).", "Our DFT code, r²SCAN single point with band energies, 4 runs (6 atoms): from 6 s (243 k-points, bands at 4 k-points) to 13 s (300 k-points, bands at 124 k-points) on 4 vCPUs (AMD EPYC), summing to 35 s.", "Our DFT code, HSE06 single point with band energies (6 atoms, 243 k-points, bands at 1 k-point): 30 s on 16 vCPUs (AMD EPYC).", "Our DFT code, HSE06 single point (6 atoms, 243 k-points): 23 s on 16 vCPUs (AMD EPYC).", "Our DFT code, r²SCAN DFPT Γ-point phonons, permittivity and Born charges with their ground state (6 atoms, 243 k-points, further k-points of its own for the field's response): 23 s on 16 vCPUs (AMD EPYC).", "pydefect, finite-size charge corrections, 20 runs: 2 to 3 s each on 4 vCPUs, summing to 46 s.", "Its runs, timed or not, include those on the perfect crystal, and any on an element, but not those behind its hull of competing phases."]}}